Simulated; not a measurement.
{"formula": "C15H16N2O5", "space_group": "P2_1", "property": "spin–orbit splittings at the band edges", "method": {"name": "r²SCAN with spin–orbit coupling", "program": "dft", "known_error": "In our tests on 11 semiconductors with no atom heavier than tellurium, r²SCAN's split-off energies were typically 5% under the measured ones (in Carrier and Wei, arXiv:cond-mat/0403409), while its gaps are usually too narrow, and its spin splittings have had only one test against measurement (Sakano et al., arXiv:1205.3005)."}, "notes": ["The bands, and so the gap, were made self-consistent with spin–orbit coupling, with no atom moved.", "Coordinates of k are in the reciprocal axes of the conventional cell.", "The remaining notes are on the crystal's structure and ground state.", "In a crystal of molecules, the gap in r²SCAN+rVV10 was typically 35 to 45% narrower than by G₀W₀ in our tests."], "values": {"r²SCAN_gap_without_the_coupling_eV": 2.84, "r²SCAN_gap_with_the_coupling_eV": 2.84, "valence_top_at": "zone-boundary point k = (0.5, 0, −0.5)", "conduction_bottom_at": "near k = (0.17, 0.25, 0.42)", "valence_spin_splitting_meV": 0, "valence_spin_splitting_coefficient_α_eV_Å": "under 0.05", "conduction_spin_splitting_meV": 0}, "structure": {"cell": {"a": 5.797, "b": 6.66, "c": 17.794, "beta": 95.37}, "sites": [["C", "2a", -0.0024, 0, 0.1625], ["C", "2a", 0.1118, 0.6051, 0.7163], ["C", "2a", 0.1067, 0.0524, 0.3176], ["C", "2a", 0.122, 0.898, 0.449], ["C", "2a", 0.1254, 0.32, 0.5666], ["C", "2a", 0.1663, 0.5783, 0.7934], ["C", "2a", 0.1631, 0.0844, 0.4009], ["C", "2a", 0.2152, 0.9455, 0.1957], ["C", "2a", 0.2618, 0.0636, 0.8584], ["C", "2a", 0.2692, 0.9712, 0.273], ["C", "2a", 0.288, 0.075, 0.7823], ["C", "2a", 0.3254, 0.4342, 0.1946], ["C", "2a", 0.3496, 0.4259, 0.1181], ["C", "2a", 0.4422, 0.9888, 0.9074], ["C", "2a", 0.4933, 0.007, 0.7555], ["H", "2a", 0.0429, 0.4834, 0.8977], ["H", "2a", 0.0548, 0.2048, 0.42], ["H", "2a", 0.1047, 0.114, 0.8807], ["H", "2a", 0.1531, 0.9378, 0.5086], ["H", "2a", 0.1501, 0.1352, 0.7434], ["H", "2a", 0.1681, 0.3824, 0.2167], ["H", "2a", 0.2381, 0.6708, 0.6822], ["H", "2a", 0.2123, 0.3686, 0.0785], ["H", "2a", 0.2593, 0.6803, 0.3808], ["H", "2a", 0.2748, 0.6176, 0.4719], ["H", "2a", 0.3356, 0.6208, 0.8195], ["H", "2a", 0.3437, 0.131, 0.4132], ["H", "2a", 0.3439, 0.888, 0.1608], ["H", "2a", 0.3814, 0.0652, 0.6522], ["H", "2a", 0.442, 0.9343, 0.2982], ["H", "2a", 0.4574, 0.7953, 0.4415], ["O", "2a", 0.1528, 0.1569, 0.6012], ["O", "2a", 0.2124, 0.9987, 0.0058], ["O", "2a", 0.2841, 0.4272, 0.5434], ["O", "2a", 0.4204, 0.444, 0.9681], ["O", "2a", 0.4777, 0.5091, 0.3191], ["N", "2a", 0.2887, 0.7363, 0.4345], ["N", "2a", 0.4093, 0.9765, 0.9868]], "relaxed_in": "r²SCAN+rVV10", "starting_structure": "a measured one from the Crystallography Open Database"}, "ground_state": {"method": "r²SCAN+rVV10", "program": "dft", "energy_above_hull_meV_per_atom": 249, "magnetic_order": "none"}, "notes_on_the_results": {"notes": ["Without the coupling, neither edge is a threefold level that lies clear of the other bands, so no split-off energy is given.", "Spins at the valence edge: the band's two branches lie within 1 meV of each other. Near the zone-boundary point k = (0.5, 0, −0.5) they have no splitting that is linear in k, or one with a coefficient under 0.05 eV Å.", "Spins at the conduction edge: the band's two branches lie within 1 meV of each other. The edge is a valley away from the k-points at which time reversal makes them meet, so it has no linear coefficient.", "The remaining notes are on the crystal's structure and ground state.", "Its volume ends 6% smaller than in the measured structure from which it began. The calculation leaves out thermal and zero-point expansion."]}, "run_times": {"this_property": ["r²SCAN single point, 2 runs (76 atoms): 12 s (16 k-points) and 21 s (70 k-points) on 16 vCPUs.", "r²SCAN single point with band energies, 2 runs (76 atoms, 16 k-points): 21 s (bands at 22 k-points) and 23 s (bands at 44 k-points) on 16 vCPUs (AMD EPYC).", "r²SCAN+SOC single point with band energies (76 atoms, 16 k-points, with a search for the band edges over many further k-points): 2.3 min on 16 vCPUs (AMD EPYC).", "Together these used 58 vCPU-minutes."]}}